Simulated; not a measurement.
{"formula": "K2ZrSnTe4", "space_group": "P2/m", "property": "relaxed structure and formation energy", "method": {"name": "r²SCAN+rVV10", "program": "dft"}, "notes": ["A learned potential took the relaxation's first steps, and DFT finished it. No distortion of lower symmetry was looked for, except any that an order of spins or orbitals brings, so the crystal may be unstable against one.", "The values with spin–orbit coupling rest on a further run, with no atom moved. All the others leave it out.", "The hull is built from a list of measured and predicted phases of these elements, in the same method. Most of those were relaxed by a learned potential and then loosely by DFT, which in a few left the potential's cell as it was.", "In our tests the cohesive energies of 22 transition metals missed by 0.4 eV per atom on average, and a compound carries its elements' errors in proportion.", "A label such as K1 counts that element's sites, in the structure's order.", "Our list of phases has no other structure of this formula, so none was compared."], "caution": "Some of these results are doubtful; see the notes after them.", "values": {"formation_energy_eV_per_atom": -0.994, "energy_above_hull_meV_per_atom": 0, "cohesive_energy_eV_per_atom": 3.66, "band_gap_eV": 0.0, "states_at_fermi_level_per_eV_per_atom": 0.05, "unenhanced_sommerfeld_coefficient_mJ_per_K2_per_mol_of_atoms": 0.11, "density_g_per_cm3": 4.89, "volume_Å3_per_atom": 33.88, "magnetic_order": "none", "formation_energy_with_spin_orbit_eV_per_atom": -0.985, "band_gap_with_spin_orbit_eV": 0.0, "states_at_fermi_level_with_spin_orbit_per_eV_per_atom": 0.06, "dimensions_of_bonding": 3, "is_polar": false, "nearest_neighbours_Å": {"Zr–Te": 2.91, "Sn–Te": 3.11, "K–Te": 3.4}, "neighbours": {"K1": "6 Te (2 at 3.40 and 4 at 3.42 Å) [KTe₆ octahedron, angles 77 to 103°]", "K2": "6 Te (4 at 3.55 and 2 at 3.57 Å) [KTe₆ octahedron, angles 76 to 104°]", "Zr": "6 Te (2 at 2.91 and 4 at 2.97 Å) [ZrTe₆ octahedron, angles 86 to 94°]", "Sn": "6 Te (2 at 3.11 and 4 at 3.12 Å) [SnTe₆ octahedron, angles 82 to 98°]", "Te1": "2 Zr at 2.97 Å, 1 Sn at 3.11 Å and 3 K (1 at 3.40 and 2 at 3.55 Å)", "Te2": "1 Zr at 2.91 Å, 2 Sn at 3.12 Å and 3 K (2 at 3.42 and 1 at 3.57 Å)"}, "lowest_mixture_of_other_formulas": [{"formula": "K2ZrTe3", "space_group": "P2_1/m", "share_of_atoms": 0.75, "formation_energy_eV_per_atom": -1.216, "structure_is_from": "OQMD"}, {"formula": "SnTe", "space_group": "Fm-3m", "share_of_atoms": 0.25, "formation_energy_eV_per_atom": -0.283, "structure_is_from": "the Materials Project"}], "energy_above_that_mixture_meV_per_atom": -11}, "structure": {"cell": {"a": 7.79, "b": 4.358, "c": 8.331, "beta": 106.6}, "sites": [["K", "1a", 0, 0, 0], ["K", "1e", 0.5, 0.5, 0], ["Zr", "1f", 0, 0.5, 0.5], ["Sn", "1g", 0.5, 0, 0.5], ["Te", "2m", 0.2198, 0, 0.7009], ["Te", "2n", 0.2444, 0.5, 0.2938]], "relaxed_in": "r²SCAN+rVV10", "before_relaxation": {"source": "a calculated one from the Alexandria database", "space_group": "P2/m", "cell": {"a": 7.874, "b": 4.392, "c": 8.468, "beta": 106.45}, "sites": [["K", "1a", 0, 0, 0], ["K", "1e", 0.5, 0.5, 0], ["Zr", "1f", 0, 0.5, 0.5], ["Sn", "1g", 0.5, 0, 0.5], ["Te", "2m", 0.2179, 0, 0.6979], ["Te", "2n", 0.2438, 0.5, 0.2964]]}}, "notes_on_the_results": {"notes": ["The states at the Fermi level are averaged over about 0.1 eV. Its bands overlap so little that this average may be what gives it most of them, so they and the Sommerfeld coefficient are only rough.", "Through its 6 Te, Zr shares edges with 2 Zr and 4 Sn. Through its 6 Te, Sn shares edges with 4 Zr and 2 Sn. That count leaves out K.", "The formation energy is relative to bcc K, ω-Zr (lower in r²SCAN+rVV10 than its usual form), grey Sn and trigonal Te.", "The relaxed crystal is itself among the listed phases, one from Alexandria.", "No lower state came from starting with parallel spins.", "It has no gap, as the valence and conduction bands overlap, by at least 0.03 eV.", "With spin–orbit coupling it has no gap, as the valence and conduction bands overlap by at least 0.07 eV. Without it there is none, as they overlap by at least 0.03 eV. The two overlaps come from different k-points, so a change in them needn't all be the coupling's.", "Its bands, in r²SCAN+rVV10, touch or overlap only slightly, and that functional can close a real gap."], "on_the_method": {"known_error": "On compounds with a large volume per atom in our tests, it missed measured formation enthalpies by 0.06 eV per atom and volumes by 1.7% on average. Its competing phases and elements may have used any of our builds. Put on one zero, their energies agreed within 0.13 meV per atom in nine of ten, but about one magnetic run in fifty ended in another state."}}, "run_times": {"relaxation_and_ground_state": ["The learned potential PET-MAD, first guess at the structure, which DFT may not use (8 atoms): 15 s on 4 vCPUs (AMD EPYC).", "r²SCAN+rVV10 single point, 2 runs (8 atoms): 15 s (120 k-points, light settings) and 18 s (36 k-points, spin-polarised) on 4 vCPUs (Intel Xeon).", "r²SCAN+rVV10 single point, 4 runs (8 atoms): from 6 s (192 k-points) to 8 s (320 k-points) on 16 vCPUs (AMD EPYC), summing to 28 s.", "r²SCAN+rVV10 relaxation (8 atoms, 72 k-points, 5 steps): 8 s on 16 vCPUs (AMD EPYC).", "r²SCAN+rVV10 single point with band energies, 2 runs (8 atoms, 168 k-points): 5 s (bands at 25 k-points) and 10 s (bands at 259 k-points) on 16 vCPUs (AMD EPYC).", "r²SCAN+rVV10 single point with density of states (8 atoms, 72 k-points, 576-point k-mesh for the density of states): 11 s on 16 vCPUs (AMD EPYC).", "r²SCAN+rVV10+SOC single point with density of states (8 atoms, 72 k-points, 576-point k-mesh for the density of states): 23 s on 16 vCPUs (AMD EPYC).", "r²SCAN+rVV10+SOC single point with band energies (8 atoms, 72 k-points, bands at 12 k-points): 8 s on 16 vCPUs (AMD EPYC).", "Together these used 28 vCPU-minutes."]}}